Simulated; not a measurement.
{"formula": "BP", "space_group": "P6_3mc", "property": "Seebeck coefficient against doping and temperature", "of": {"carriers": "electrons"}, "method": {"name": "Boltzmann equation at a constant relaxation time, on r²SCAN's bands with spin–orbit coupling", "program": "The DFT code and BoltzTraP2 26.3.1"}, "notes": ["BoltzTraP2 interpolated the bands from 260 k-points that symmetry leaves distinct, and misses further points near the edges by about 1 meV.", "Each mass is that of one parabolic band with as many electrons and the same conductivity or Seebeck coefficient.", "The values without an axis are for grains of all orientations side by side.", "While one sign of carrier conducts, the coefficient depends on how the relaxation time changes with energy, and not on its length. The second set of values has scattering in proportion to the density of states, which in doped crystals missed measurements by more, nearly always falling short, and sometimes had the wrong sign.", "Doping only moves the Fermi level in the static crystal's bands, which is crude at 10²¹ per cm³. Phonon drag and polarons are left out, and whether the crystal can be so doped or so heated isn't calculated.", "The remaining notes are on the crystal's structure and ground state.", "A real form can lie above another if it is made at high pressure or temperature. DFT can also misrank two forms, as r²SCAN puts rutile above anatase, and hcp Co above bcc.", "The gap in r²SCAN is typically 20 to 30% too narrow, by our tests."], "caution": "Some of these results are doubtful; see the notes after them.", "structure": {"cell": {"a": 3.191, "c": 5.295}, "sites": [["B", "2b", "1/3", "2/3", 0], ["P", "2b", "1/3", "2/3", 0.3742]], "relaxed_in": "r²SCAN", "starting_structure": "a calculated one from the Materials Project"}, "values": {"net_doping_per_cm3": [1e+18, 1e+19, 1e+20, 1e+21], "seebeck_coefficient_microvolt_per_K": {"300 K": [-422, -230, -97, -45], "600 K": [-550, -356, -194, -86], "900 K": [-640, -445, -264, -123]}, "seebeck_coefficient_with_scattering_by_density_of_states_microvolt_per_K": {"300 K": [-369, -182, -32, -24], "600 K": [-458, -263, -91, -43], "900 K": [-522, -327, -148, -61]}, "seebeck_coefficient_by_axis_microvolt_per_K": {"a": {"300 K": [-424, -233, -109, -48], "600 K": [-569, -375, -216, -93], "900 K": [-663, -469, -285, -130]}, "c": {"300 K": [-419, -228, -82, -33], "600 K": [-524, -329, -160, -66], "900 K": [-598, -403, -221, -97]}}, "conductivity_over_relaxation_time_1e18_per_ohm_m_s": {"300 K": [0.083, 0.82, 8.2, 83], "600 K": [0.082, 0.82, 8.2, 82], "900 K": [0.083, 0.82, 8.2, 81]}, "conductivity_over_relaxation_time_by_axis_1e18_per_ohm_m_s": {"a": {"300 K": [0.066, 0.66, 6.9, 94], "600 K": [0.071, 0.72, 7.6, 94], "900 K": [0.079, 0.79, 8.3, 94]}, "c": {"300 K": [0.12, 1.1, 11, 61], "600 K": [0.1, 1.0, 9.4, 59], "900 K": [0.089, 0.88, 8.2, 57]}}, "undoped_seebeck_coefficient_microvolt_per_K": {"600 K": -157, "900 K": -152}, "undoped_seebeck_coefficient_with_scattering_by_density_of_states_microvolt_per_K": {"600 K": -166, "900 K": -33}, "undoped_seebeck_coefficient_by_axis_microvolt_per_K": {"a": {"600 K": -3, "900 K": -96}, "c": {"600 K": -436, "900 K": -274}}, "undoped_conductivity_over_relaxation_time_1e18_per_ohm_m_s": {"600 K": 5e-05, "900 K": 0.0049}, "undoped_conductivity_over_relaxation_time_by_axis_1e18_per_ohm_m_s": {"a": {"600 K": 4.8e-05, "900 K": 0.0051}, "c": {"600 K": 5.3e-05, "900 K": 0.0047}}, "undoped_carriers_of_each_sign_per_cm3": {"600 K": 350000000000000.0, "900 K": 3.4e+16}, "fermi_level_above_the_conduction_band_bottom_eV": {"300 K": [-0.06, 0.01, 0.13, 0.37], "600 K": [-0.18, -0.06, 0.1, 0.36], "900 K": [-0.34, -0.15, 0.05, 0.34]}, "conductivity_mass_in_electron_masses": {"300 K": [0.34, 0.34, 0.34, 0.34], "600 K": [0.34, 0.34, 0.34, 0.34], "900 K": [0.34, 0.34, 0.34, 0.35]}, "seebeck_mass_in_electron_masses": {"300 K": [0.57, 0.58, 0.75, 1.5], "600 K": [0.77, 0.79, 0.98, 1.5], "900 K": [1.0, 1.1, 1.2, 1.5]}, "highest_power_factor_over_relaxation_time_1e10_W_per_m_K2_s": {"300 K": 17, "600 K": 61, "900 K": 120}, "doping_at_that_power_factor_per_cm3": {"300 K": 5e+20, "600 K": 1e+21, "900 K": 1e+21}, "seebeck_coefficient_at_that_power_factor_microvolt_per_K": {"300 K": -65, "600 K": -86, "900 K": -123}, "with_a_coefficient_of_at_least_100_microvolt_per_K": {"highest_power_factor_over_relaxation_time_1e10_W_per_m_K2_s": {"300 K": 7.1, "600 K": 60}, "doping_at_that_power_factor_per_cm3": {"300 K": 9e+19, "600 K": 7e+20}, "seebeck_coefficient_at_that_power_factor_microvolt_per_K": {"300 K": -101, "600 K": -101}}, "gap_of_these_bands_eV": 1.18}, "ground_state": {"method": "r²SCAN", "program": "dft", "energy_above_hull_meV_per_atom": 14, "magnetic_order": "none"}, "notes_on_the_results": {"notes": ["The bands have a gap of 1.18 eV, against a gap of 1.20 eV without spin–orbit coupling.", "Within 0.3 eV of their bottom, the conduction bands have minima at K (2 valleys) and at M (3 valleys, 0.17 eV higher). Valleys with a barrier of under 15 meV between them count as one.", "The undoped values hang on the gap, and the coefficient above all on the assumption that electrons and holes have the same relaxation time. At 600 and 900 K they hold only for a perfect crystal, since a real one's defects can outnumber so few carriers. At 600 K the coefficient can be tens of μV/K off, since the sums count no state over 18 kT from the Fermi level. At 300 K the gap is too wide for the sums to give them.", "The highest power factor is sought among the dopings of 10¹⁷ to 10²¹ per cm³ that give the coefficient the carriers' own sign, and leave the Fermi level within 0.5 eV of the gap. At 600 and 900 K it is still rising at one of those limits. At 300 and 600 K its coefficient is under 100 μV/K in size, so the carriers' own conduction of heat would leave a poor thermoelectric.", "The remaining notes are on the crystal's structure and ground state.", "The crystal lies 14 meV per atom above another structure of this formula, a measured one (COD 9008835) in space group F-43m."], "on_the_method": {"known_error": "In our only tests with gaps over 1 eV in r²SCAN, on three oxides and TiCoSb, whose gaps reach 2.2 eV, it fell short of all 14 measured coefficients, typically by a third."}}, "run_times": {"this_property": ["r²SCAN+SOC single point with band energies, 3 runs (4 atoms, 245 k-points): from 9 s (bands at 76 k-points) to 13 s (bands at 94 k-points) on 4 vCPUs, summing to 35 s.", "BoltzTraP2, band interpolation and Boltzmann transport (4 atoms, 10 bands, 260 irreducible k-points): 10 s on 4 vCPUs (AMD EPYC).", "BoltzTraP2, band interpolation and search for valleys (4 atoms, 10 bands, 260 irreducible k-points): 6 s on 4 vCPUs (AMD EPYC).", "Together these used 3.4 vCPU-minutes."]}}